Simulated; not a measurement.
{"formula": "Sc4MgAgIn2", "space_group": "R-3m", "property": "relaxed structure and formation energy", "method": {"name": "r²SCAN", "program": "dft", "known_error": "On alloys and other crystals with few anions or none in our tests, it missed measured formation enthalpies by 0.05 eV per atom and volumes by 1.5% on average. Its competing phases and elements may have used any of our builds. Put on one zero, their energies agreed within 0.13 meV per atom in nine of ten, but about one magnetic run in fifty ended in another state."}, "notes": ["A learned potential took the relaxation's first steps, and DFT finished it. No distortion of lower symmetry was looked for, except any that an order of spins or orbitals brings, so the crystal may be unstable against one.", "The hull is built from a list of measured and predicted phases of these elements, in the same method. Most of those were relaxed by a learned potential and then loosely by DFT, which in a few left the potential's cell as it was.", "In our tests the cohesive energies of 22 transition metals missed by 0.4 eV per atom on average, and a compound carries its elements' errors in proportion.", "The states at the Fermi level are averaged over about 0.1 eV.", "A label such as Sc1 counts that element's sites, in the structure's order.", "The formation energy is relative to hcp Sc (ferromagnetic in r²SCAN, unlike the real metal; the moments lower that metal by about 40 meV per Sc atom), hcp Mg, fcc Ag and tetragonal In.", "Our list of phases has no other structure of this formula, so none was compared."], "caution": "Some of these results are doubtful; see the notes after them.", "structure": {"cell": {"a": 4.977, "c": 24.385}, "sites": [["Sc", "6c", 0, 0, 0.1292], ["Sc", "6c", 0, 0, 0.3802], ["Mg", "3a", 0, 0, 0], ["Ag", "3b", 0, 0, 0.5], ["In", "6c", 0, 0, 0.2548]], "relaxed_in": "r²SCAN", "before_relaxation": {"source": "a calculated one from the Alexandria database", "space_group": "R-3m", "cell": {"a": 4.989, "c": 24.461}, "sites": [["Sc", "6c", 0, 0, 0.1284], ["Sc", "6c", 0, 0, 0.3793], ["Mg", "3a", 0, 0, 0], ["Ag", "3b", 0, 0, 0.5], ["In", "6c", 0, 0, 0.2541]]}}, "values": {"formation_energy_eV_per_atom": -0.396, "energy_above_hull_meV_per_atom": 18, "cohesive_energy_eV_per_atom": 3.58, "band_gap_eV": 0.0, "states_at_fermi_level_per_eV_per_atom": 0.83, "unenhanced_sommerfeld_coefficient_mJ_per_K2_per_mol_of_atoms": 1.95, "density_g_per_cm3": 5.16, "volume_Å3_per_atom": 21.79, "magnetic_order": "ferromagnetic", "kind_of_order_is_decided_in_this_method": false, "net_moment_μB_per_formula_unit": 0.25, "dimensions_of_bonding": 3, "is_polar": false, "nearest_neighbours_Å": {"Sc–Ag": 2.92, "Sc–In": 2.98, "Sc–Mg": 3.09}, "neighbours": {"Sc1": "3 Ag at 3.02 Å, 4 In (1 at 3.06 and 3 at 3.13 Å), 1 Mg at 3.15 Å and 6 Sc (3 at 3.41 and 3 at 3.51 Å)", "Sc2": "1 Ag at 2.92 Å, 4 In (3 at 2.98 and 1 at 3.06 Å), 3 Mg at 3.09 Å and 6 Sc (3 at 3.51 and 3 at 3.67 Å)", "Mg": "8 Sc (6 at 3.09 and 2 at 3.15 Å) and 6 In at 3.45 Å", "Ag": "8 Sc (2 at 2.92 and 6 at 3.02 Å) [cube]", "In": "8 Sc (3 at 2.98, 2 at 3.06 and 3 at 3.13 Å) and 3 Mg at 3.45 Å"}, "shortest_distances_of_other_pairs_Å": {"Ag–In": 3.59}, "lowest_mixture_of_other_formulas": [{"formula": "Sc5MgIn3", "space_group": "P6_3/mcm", "share_of_atoms": 0.562, "formation_energy_eV_per_atom": -0.46, "structure_is_from": "OQMD"}, {"formula": "ScMgAg2", "space_group": "Fm-3m", "share_of_atoms": 0.25, "formation_energy_eV_per_atom": -0.263, "structure_is_from": "the Materials Project"}, {"formula": "Sc2In", "space_group": "P6_3/mmc", "share_of_atoms": 0.188, "formation_energy_eV_per_atom": -0.477, "structure_is_from": "the Materials Project"}], "energy_above_that_mixture_meV_per_atom": 18}, "notes_on_the_results": {"notes": ["The magnetic order is undecided, since the lowest states are too close to rank with confidence. DFT often gives a metal weak moments that the real one lacks, so this one's may not be real."]}, "run_times": {"relaxation_and_ground_state": ["The learned potential PET-MAD, first guess at the structure, which DFT may not use (8 atoms): 11 s on 4 vCPUs (Intel Xeon).", "r²SCAN single point, 10 runs: from 9 s (8 atoms, 196 k-points, light settings) to 78 s (8 atoms, 500 k-points, spin-polarised) on 4 vCPUs (AMD EPYC), summing to 4.8 min.", "r²SCAN single point, 6 runs (16 atoms, spin-polarised): from 26 s (128 k-points, light settings) to 4.2 min (250 k-points) on 16 vCPUs (AMD EPYC), summing to 8.1 min.", "r²SCAN relaxation (8 atoms, 256 k-points, spin-polarised, 5 steps): 20 s on 16 vCPUs (AMD EPYC).", "r²SCAN single point with band energies (8 atoms, 500 k-points, bands at 150 k-points, spin-polarised): 30 s on 16 vCPUs (AMD EPYC).", "Together these used 2.7 vCPU-hours."]}}